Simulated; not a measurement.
{"formula": "Y2Pt5Cu5", "space_group": "Pmmm", "property": "plasma frequency and Fermi velocity", "method": {"name": "r²SCAN", "program": "The DFT code and BoltzTraP2 26.3.1", "known_error": "In our tests on 28 metals, its plasma frequencies missed the measured ones by 13% in the median and were mostly too high, most of all in the magnets Fe and FeSn, at 1.7 and 2.6 times the measured."}, "notes": ["BoltzTraP2 interpolated the bands from 1232 irreducible k-points. The sums over the Fermi surface are at 300 K, without spin–orbit coupling. The plasma frequency is Drude's, unscreened. All electrons are taken to have one mean free path λ, which isn't calculated. Correlations that make electrons heavier are left out."], "values": {"plasma_frequency_eV": 4.56, "rms_fermi_velocity_1e5_m_per_s": 6.45, "resistivity_times_mean_free_path_1e-16_ohm_m2": 16.4, "lowest_plasma_frequency_eV": 4.11, "highest_plasma_frequency_eV": 5.08, "resistivity_times_mean_free_path_along_best_axis_1e-16_ohm_m2": 13.7, "resistivity_times_mean_free_path_along_worst_axis_1e-16_ohm_m2": 19.3}, "structure": {"cell": {"a": 4.314, "b": 5.037, "c": 8.973}, "sites": [["Y", "1a", 0, 0, 0], ["Y", "1g", 0, 0.5, 0.5], ["Pt", "1d", 0.5, 0, 0.5], ["Pt", "2q", 0, 0, 0.3233], ["Pt", "2r", 0, 0.5, 0.1651], ["Cu", "1f", 0.5, 0.5, 0], ["Cu", "4v", 0.5, 0.2498, 0.2426]], "relaxed_in": "r²SCAN", "starting_structure": "a calculated one from the Alexandria database"}, "ground_state": {"method": "r²SCAN", "program": "dft", "energy_above_hull_meV_per_atom": 23, "magnetic_order": "none"}, "notes_on_the_results": {"notes": ["The plasma frequency is 5.08 eV along a, 4.43 along b and 4.11 along c, with a root mean square of 4.56. On their own k-mesh, these sums have 0.31 states per eV and atom at the Fermi level.", "The resistivity times λ is 13.7 × 10⁻¹⁶ Ω m² along a, 17.1 along b and 19.3 along c, with a harmonic mean of 16.4."]}, "run_times": {"this_property": ["r²SCAN single point with band energies, 8 runs (12 atoms, 252 k-points): from 12 s (bands at 80 k-points) to 37 s (bands at 616 k-points) on 16 vCPUs (AMD EPYC), summing to 3.3 min.", "BoltzTraP2, band interpolation and Boltzmann transport, 4 runs (12 atoms, 7 bands): from 7 s (80 irreducible k-points) to 15 s (1,232 irreducible k-points) on 4 vCPUs (AMD EPYC), summing to 37 s.", "Together these used 55 vCPU-minutes."]}}